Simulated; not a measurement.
{"formula": "NiCo3As3S5", "space_group": "R3", "property": "plasma frequency and Fermi velocity", "method": {"name": "r²SCAN", "program": "The DFT code and BoltzTraP2 26.3.1", "known_error": "In our tests on 28 metals, its plasma frequencies missed the measured ones by 13% in the median and were mostly too high, most of all in the magnets Fe and FeSn, at 1.7 and 2.6 times the measured."}, "notes": ["BoltzTraP2 interpolated the bands from 586 irreducible k-points. The sums over the Fermi surface are at 300 K, without spin–orbit coupling. The plasma frequency is Drude's, unscreened. All electrons are taken to have one mean free path λ, which isn't calculated. Correlations that make electrons heavier are left out.", "These are the figures of the magnetic order that is given, and can change much with that order.", "The remaining notes are on the crystal's structure and ground state.", "r²SCAN can give a metal moments that are too large, or that the real one lacks, and can choose the wrong order."], "caution": "The crystal's structure or ground state is in some doubt; see the notes after the results.", "structure": {"cell": {"a": 7.913, "c": 9.656}, "sites": [["Ni", "3a", 0, 0, 0], ["Co", "9b", 0.0002, 0.5059, 0.9922], ["As", "9b", 0.0077, 0.2554, 0.8657], ["S", "3a", 0, 0, 0.3794], ["S", "3a", 0, 0, 0.6049], ["S", "9b", 0.0875, 0.6779, 0.7895]], "relaxed_in": "r²SCAN", "starting_structure": "a calculated one, made by putting other elements into a structure from the Materials Project or the Crystallography Open Database and relaxing it with the learned potential PET-OMat"}, "values": {"plasma_frequency_eV": 1.84, "rms_fermi_velocity_1e5_m_per_s": 2.57, "resistivity_times_mean_free_path_1e-16_ohm_m2": 41.9, "lowest_plasma_frequency_eV": 1.82, "highest_plasma_frequency_eV": 1.86, "resistivity_times_mean_free_path_along_best_axis_1e-16_ohm_m2": 41.0, "resistivity_times_mean_free_path_along_worst_axis_1e-16_ohm_m2": 43.8, "spin_polarisation_of_current_percent": 100}, "ground_state": {"method": "r²SCAN", "program": "dft", "energy_above_hull_meV_per_atom": 52, "magnetic_order": "ferromagnetic"}, "notes_on_the_results": {"notes": ["The plasma frequency is 1.82 eV in the ab plane and 1.86 along c, with a root mean square of 1.84.", "The resistivity times λ is 41.0 × 10⁻¹⁶ Ω m² in the ab plane and 43.8 along c, with a harmonic mean of 41.9.", "The mean plasma frequency is 1.84 eV for the majority spin and 0.00 eV for the minority spin, which add in squares. In these sums the two spins have 0.28 and 0.00 states per eV and atom. With one relaxation time, the current's spin polarisation is 100%, in favour of the majority spin.", "The remaining notes are on the crystal's structure and ground state.", "The Ni ions lie on a symmetry axis and, by a rough count from the net moment, may have their d level partly filled, and no run started from a Jahn–Teller distortion that alternates from ion to ion. So r²SCAN could have missed a gap that needs such a distortion, or an order of the orbitals or charges."]}, "run_times": {"this_property": ["r²SCAN single point with band energies, 5 runs (12 atoms, 500 k-points, spin-polarised): from 26 s (bands at 78 k-points) to 60 s (bands at 320 k-points) on 16 vCPUs (AMD EPYC), summing to 4.1 min.", "BoltzTraP2, band interpolation and Boltzmann transport, 3 runs (12 atoms, 6 bands): from 3 s (78 irreducible k-points) to 6 s (586 irreducible k-points) on 4 vCPUs (AMD EPYC), summing to 13 s.", "Together these used 67 vCPU-minutes."]}}